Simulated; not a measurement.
{"formula": "Zn4Si2O7(OH)2·H2O", "space_group": "Imm2", "property": "the elastic constants, and the bulk, shear and Young's moduli", "method": {"name": "small strains, starting from the crystal as relaxed in PBEsol", "program": "our DFT code", "run_in": "PBEsol", "as_run": ["Our DFT code strained the relaxed crystal, in PBEsol."], "in_general": "The cell is strained slightly along each independent direction, its atoms are relaxed, and the elastic constants are read from the stresses, in the ground state's own method and magnetic order. The moduli are Hill's means for a dense polycrystal at 0 K. They say how a perfect crystal gives at first, and nothing of when it yields or breaks. Our DFT code, VASP or ABINIT gives the forces and stresses, and our own scripts fit the constants to them. Outside our DFT code they also relax the atoms, and they correct VASP's stress for its cutoff."}, "notes": ["Our DFT code strained the relaxed crystal, in PBEsol."], "caution": "Some of these results are doubtful; see the notes after them.", "values": {"bulk_modulus_in_GPa": null, "shear_modulus_in_GPa": null, "Young's_modulus_in_GPa": null}, "structure": {"cell": {"a": 8.419, "b": 10.747, "c": 5.061}, "sites": [["Zn", "8e", 0.204, 0.161, 0], ["H", "4c", 0.3801, 0, 0.1766], ["H", "4c", 0.4103, 0, 0.6507], ["Si", "4d", 0, 0.1463, 0.5072], ["O", "2a", 0, 0, 0.5988], ["O", "2b", 0, 0.5, 0.0259], ["O", "4c", 0.3074, 0, 0.0249], ["O", "4d", 0, 0.1636, 0.1877], ["O", "8e", 0.1612, 0.2062, 0.6338]], "relaxed_in": "PBEsol", "starting_structure": "a measured one from the Crystallography Open Database"}, "notes_on_the_results": {"notes": ["Stiffness: a strain of about 1% moves atoms by up to 0.59 Å, too far for the stresses to be taken as linear in it, so there are no reliable elastic constants. The crystal is very soft along that motion, or unstable. Atoms of the site H1 move furthest, one of them roughly along [10−2], under the strain ε₂ = −1%, ε₅ = +1.5% (x along a and y in the plane of a and b).", "A linear fit to the stresses all the same gives, in GPa, C₁₁ = 112, C₁₂ = 77.6, C₁₃ = 52.4, C₂₂ = 143, C₂₃ = 51.5, C₃₃ = 110, C₄₄ = 17.0, C₅₅ = −9.9, C₆₆ = 22.3 (atoms relaxed under strains of about 1%, x along a and y in the plane of a and b). By those the crystal would be mechanically unstable. These numbers may be far off, and don't count as results."]}, "run_times": {"this_calculation": ["Our DFT code, PBEsol relaxation in a fixed cell for the elastic constants, 6 runs (20 atoms, 96 k-points): from 21 s (8 steps) to 2.6 min (15 steps) on 16 vCPUs, summing to 5.5 min."]}}